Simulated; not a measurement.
{"formula": "Ca4Mg[B4O6(OH)6](CO3)2", "space_group": "C2/m", "property": "point defect", "of": {"defect": "B vacancy", "site_is_one_of": [["B", "4h", 0, 0.2288, 0.5], ["B", "4i", 0.099, 0, 0.6141]]}, "method": {"name": "r²SCAN+rVV10 supercell at one k-point, searched from several starting structures in PBEsol, corrected for its size, and set against HSE06's band edges", "program": "VASP 6.6.1, with our DFT code for the band edges and the permittivity, and pydefect 0.10.1 for the correction"}, "notes": ["The remaining notes are on the crystal's structure and ground state.", "The gap in r²SCAN+rVV10 is typically 20 to 30% too narrow, by our tests."], "caution": "Some of these results are doubtful; see the notes after them.", "values": {"stable_charges": null, "transition_levels": null, "formation_energy_with_fermi_level_at_valence_band_top_eV": null, "formation_energy_with_fermi_level_in_mid_gap_eV": null}, "structure": {"cell": {"a": 17.286, "b": 8.53, "c": 4.447, "beta": 101.37}, "sites": [["Ca", "8j", 0.1569, 0.2332, 0.1442], ["Mg", "2a", 0, 0, 0], ["H", "4i", 0.2181, 0, 0.6795], ["H", "8j", 0.0073, 0.3968, 0.2105], ["B", "4h", 0, 0.2288, 0.5], ["B", "4i", 0.099, 0, 0.6141], ["C", "4i", 0.3101, 0, 0.2546], ["O", "4i", 0.1025, 0, 0.303], ["O", "4i", 0.1803, 0, 0.8139], ["O", "4i", 0.3532, 0, 0.0503], ["O", "8j", 0.0455, 0.3271, 0.3255], ["O", "8j", 0.0569, 0.138, 0.7189], ["O", "8j", 0.2128, 0.3679, 0.6491]], "relaxed_in": "r²SCAN+rVV10", "starting_structure": "a measured one from the Crystallography Open Database"}, "ground_state": {"method": "r²SCAN+rVV10", "program": "our DFT code", "energy_above_hull_meV_per_atom": 32, "magnetic_order": "none"}, "notes_on_the_results": {"notes": ["By its imaginary polar vibration the perfect crystal would distort at 0 K, and these numbers are for the undistorted form.", "Charges from +1 to −3 were calculated, in a supercell of 105 atoms whose images lie 9.6 Å apart. There, at one mean-value k-point, away from Γ, VASP relaxed 13 defect structures with PBEsol, and then, with r²SCAN+rVV10, the best at each charge that the defect held. A relaxation stops, often at its first step in the second functional, once it is predicted to gain under 4 meV more in the first or 8 meV in the second, and that gain is counted. One that runs out of steps may have up to 50 meV left. The size correction (after Kumagai and Oba) uses a static permittivity taken as 6 to over 200 by axis. In our DFT code's perturbation theory with r²SCAN a polar vibration is imaginary, at 168i cm⁻¹, so the crystal has no static permittivity of its own, and that vibration is taken as real and very soft.", "In our DFT code's perturbation theory with r²SCAN a polar vibration at Γ is imaginary, at 168i cm⁻¹, so the crystal would distort, unless zero-point motion or heat holds it. The numbers below are for its undistorted form, and may include some of that distortion's gain. Any correction for the cell's size uses a stand-in for its permittivity. So they are printed only as calculated, and, whatever is said below, none counts as a value.", "The band edges are HSE06's, by our DFT code, 6.7 eV apart. Aligned by the mean electrostatic potential, HSE06's valence-band top lies 0.88 eV below r²SCAN+rVV10's, and its conduction-band bottom 0.50 eV above r²SCAN+rVV10's, whose gap is 5.36 eV with the supercell's settings. Unless it is said below, a deep level stays put while those edges move, so its depth changes by that edge's shift.", "The defect's levels aren't settled, since at a charge of −1 and −3 the whole cell rearranged. Started from the same rearrangement, the perfect supercell falls by 4.12 eV in PBEsol, so at the search's rough settings the crystal itself isn't stable.", "These further numbers aren't settled. States at a charge of −1 and −3 aren't counted, since the whole cell rearranged. If they are counted, then by r²SCAN+rVV10's own states, at −1 and −3, (−1/−3) lies 2.41 eV above the valence-band top. A rearranged cell's energy may include the 4.12 eV that the perfect supercell gains too. The formation energy in mid-gap is then −2.96 eV, under the conditions of growth that favour the defect most."], "on_the_method": {"known_error": "This sort of defect wasn't checked systematically, but donors' levels deeper than 0.1 eV were 0.4 eV from measured ones on average, and anion vacancies' 0.6 eV; formation energies were 0.5 eV off for Schottky and Frenkel pairs, nearly all in halides, and a like calculation of neutral oxygen vacancies was 0.8 eV off."}}, "run_times": {"this_property": ["Our DFT code, r²SCAN single point (35 atoms, 32 k-points): 20 s on 4 vCPUs (AMD EPYC).", "Our DFT code, r²SCAN single point (35 atoms, 135 k-points): 13 s on 16 vCPUs (AMD EPYC).", "Our DFT code, r²SCAN single point with band energies, 3 runs (35 atoms, 32 k-points): from 8 s (bands at 10 k-points) to 14 s (bands at 79 k-points) on 16 vCPUs (AMD EPYC), summing to 33 s.", "Our DFT code, HSE06 single point (35 atoms, 30 k-points): 1.7 min on 16 vCPUs (Intel Xeon).", "Our DFT code, r²SCAN single point with band energies (35 atoms, 64 k-points, bands at 4 k-points): 7 s on 16 vCPUs (Intel Xeon).", "Our DFT code, r²SCAN DFPT Γ-point phonons, permittivity and Born charges with their ground state (35 atoms, 32 k-points, further k-points of its own for the field's response): 78 s on 16 vCPUs (Intel Xeon).", "pydefect, finite-size charge corrections, 18 runs: 5 to 8 s each on 4 vCPUs, summing to 2.0 min.", "Its runs, timed or not, include those on the perfect crystal, and any on an element, but not those behind its hull of competing phases."]}}